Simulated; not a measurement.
{"formula": "C13H11ClN2O2", "space_group": "P-1", "property": "band gap", "method": {"name": "HSE06, without phonons or spin–orbit coupling, but for the values that name the coupling", "program": "dft", "known_error": ""}, "notes": ["Coordinates of k are in the reciprocal axes of the conventional cell.", "The remaining notes are on the crystal's structure and ground state.", "A measured crystal that otherwise matches it is reported with a distortion to a lower symmetry, which the calculated one lacks."], "structure": {"cell": {"a": 4.682, "b": 8.23, "c": 15.82, "alpha": 75.84, "beta": 85.07, "gamma": 80.47}, "sites": [["C", "2i", 0.0067, 0.1387, 0.384], ["C", "2i", 0.0436, 0.8977, 0.1263], ["C", "2i", 0.0599, 0.4178, 0.8801], ["C", "2i", 0.1014, 0.4655, 0.3718], ["C", "2i", 0.1019, 0.6068, 0.5698], ["C", "2i", 0.1423, 0.6609, 0.0617], ["C", "2i", 0.1602, 0.1772, 0.8149], ["C", "2i", 0.1989, 0.82, 0.0644], ["C", "2i", 0.2137, 0.2052, 0.3244], ["C", "2i", 0.2147, 0.3379, 0.8174], ["C", "2i", 0.2656, 0.3714, 0.3164], ["C", "2i", 0.4276, 0.4124, 0.754], ["C", "2i", 0.4795, 0.439, 0.2514], ["H", "2i", 0.0469, 0.9878, 0.6076], ["H", "2i", 0.0923, 0.5445, 0.8815], ["H", "2i", 0.1231, 0.5958, 0.3687], ["H", "2i", 0.2394, 0.5395, 0.5271], ["H", "2i", 0.2605, 0.5974, 0.0139], ["H", "2i", 0.2712, 0.1144, 0.7659], ["H", "2i", 0.3031, 0.8117, 0.5182], ["H", "2i", 0.3394, 0.1264, 0.2847], ["H", "2i", 0.3576, 0.8822, 0.0199], ["H", "2i", 0.4337, 0.6398, 0.7934], ["H", "2i", 0.4894, 0.6622, 0.2933], ["O", "2i", 0.0902, 0.8508, 0.8312], ["O", "2i", 0.3106, 0.1199, 0.0914], ["N", "2i", 0.0922, 0.0669, 0.1291], ["N", "2i", 0.1459, 0.7657, 0.5653], ["Cl", "2i", 0.4117, 0.1881, 0.5862]], "relaxed_in": "r²SCAN+rVV10", "starting_structure": "a measured one from the Crystallography Open Database"}, "values": {"band_gap_eV": 2.5, "gap_type": "indirect", "valence_top_at": "zone-boundary point k = (0.5, 0.5, 0.5)", "conduction_bottom_at": "zone-boundary point k = (0.5, 0, 0)", "least_direct_gap_eV": 2.53, "least_direct_gap_at": "zone-boundary point k = (0.5, 0, 0.5)", "band_gap_with_spin_orbit_eV": 2.5}, "ground_state": {"method": "r²SCAN+rVV10", "program": "dft", "energy_above_hull_meV_per_atom": 335, "band_gap_eV": 1.79, "magnetic_order": "none"}, "notes_on_the_results": {"notes": ["Spin–orbit coupling doesn't change the gap in r²SCAN on this structure, and so is taken not to change HSE06's.", "The remaining notes are on the crystal's structure and ground state.", "The crystal's relaxation began in space group P1 with 58 atoms in the primitive cell, and ended within 0.03 Å of the higher symmetry of space group P-1."]}, "run_times": {"this_property": ["HSE06 single point with band energies (58 atoms, 24 k-points, bands at 7 k-points): 74 s on 32 vCPUs (Intel Xeon).", "r²SCAN single point, 2 runs (58 atoms): 23 s (24 k-points) and 30 s (80 k-points) on 16 vCPUs (Intel Xeon).", "r²SCAN single point with band energies, 3 runs (58 atoms, 24 k-points): from 30 s (bands at 15 k-points) to 62 s (bands at 78 k-points) on 16 vCPUs (Intel Xeon), summing to 2.5 min.", "r²SCAN+SOC single point with band energies (58 atoms, 24 k-points, with a search for the band edges over many further k-points): 73 s on 16 vCPUs (Intel Xeon).", "Together these used 1.9 vCPU-hours.", "Of these, the runs added for a study of the band edges with spin–orbit coupling (methods run: r²SCAN, r²SCAN+SOC) used 73 vCPU-minutes.", "A calculation may also rest on runs that weren't added for it."]}}